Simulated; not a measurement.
{"formula": "Ag2ZnSiO4", "space_group": "Pc", "property": "orbital make-up of the electronic states", "method": {"name": "r²SCAN, with Löwdin's projections of the states", "program": "our DFT code", "known_error": "In our tests on 61 crystals, our DFT code and VASP agreed within 0.05 eV on a centre and 1 point on a share nine times in ten, but another choice of orbitals often changes a share by 10 to 60% of itself, and typically moves a centre by 0.1 eV, or by 0.3 for an early metal's d and 0.7 for a metal's p."}, "notes": ["Our DFT code projects the states on free atoms' orbitals, made orthogonal by Löwdin's method, and our own script averages over energy, so counts and shares are approximate.", "A shell's centre is the mean energy of the middle 80% of its filled states, over all its element's atoms, and its marks are the means around their 10% and 90% points. Its count includes its share of the bonds, so a formally empty shell has one too.", "What a shell has below the lowest energy that is counted, as in the 2s bands of N, O and F, is left out, so its count can be short.", "In our tests against measurement (in arXiv:1505.05245 and arXiv:2007.11150), r²SCAN put the d states of Zn and Cd 1.6 to 3.2 eV too high.", "Energies are from the valence-band top, and states are counted down to −12 eV, or −17 for Zn 3d. A shell may have gaps between its marks, so its centre is a mean and needn't be a level. Weight in a distant band can pull a mark far out, and the centre too.", "The shares of the highest filled and the lowest empty state are means over any states that are degenerate with them. Those within 0.3 eV can differ, since a flatter band nearby can outweigh that state.", "The remaining notes are on the crystal's structure and ground state.", "r²SCAN puts Cu's and Ag's filled d levels too high, so such a compound's gap is typically 0.8 to 1.5 eV too narrow, and can close."], "caution": "Some of these results are doubtful; see the notes after them.", "structure": {"cell": {"a": 5.468, "b": 5.454, "c": 8.779, "beta": 127.53}, "sites": [["Ag", "2a", 0, 0.1992, 0], ["Ag", "2a", 0.2194, 0.2986, 0.7348], ["Zn", "2a", 0.4805, 0.1912, 0.4919], ["Si", "2a", 0.7337, 0.3117, 0.2436], ["O", "2a", 0.0643, 0.2892, 0.2812], ["O", "2a", 0.4735, 0.154, 0.0509], ["O", "2a", 0.6248, 0.4012, 0.7109], ["O", "2a", 0.7683, 0.2069, 0.4305]], "relaxed_in": "r²SCAN", "starting_structure": "a measured one from the Crystallography Open Database"}, "values": {"filled_shells": {"Ag 4d": {"electrons_per_atom": 9.9, "centre_eV": -1.64, "lower_mark_eV": -3.5, "upper_mark_eV": -0.4}, "Zn 3d": {"electrons_per_atom": 9.9, "centre_eV": -4.65, "lower_mark_eV": -6.0, "upper_mark_eV": -2.4}, "Si 3p": {"electrons_per_atom": 0.9, "centre_eV": -4.9, "lower_mark_eV": -6.1, "upper_mark_eV": -1.7}, "O 2p": {"electrons_per_atom": 5.2, "centre_eV": -3.51, "lower_mark_eV": -6.4, "upper_mark_eV": -0.6}}, "shares_within_0.3_eV_of_the_valence_band_top_percent": {"Ag 4d": 51, "O 2p": 45, "Zn 3d": 2, "the rest": 2}, "shares_within_0.3_eV_of_the_conduction_band_bottom_percent": {"O 2p": 8, "Ag 4d": 4, "the rest": 88}, "shares_of_the_highest_filled_state_percent": {"Ag 4d": 49, "O 2p": 48, "Zn 3d": 1, "the rest": 2}, "shares_of_the_lowest_empty_state_percent": {"Ag 4d": 4, "O 2p": 4, "the rest": 92}}, "ground_state": {"method": "r²SCAN", "program": "our DFT code", "energy_above_hull_meV_per_atom": 15, "magnetic_order": "none"}, "notes_on_the_results": {"notes": ["The rest of the states lies in shells that aren't named, such as most elements' outer s, or in no orbital, as between the atoms. At the conduction-band bottom it is so large that the named shells are a poor description. Most metals' empty p shells aren't projected on, so their neighbours' counts and shares take in part of that weight."]}, "run_times": {"this_property": ["Our DFT code, r²SCAN single point with density of states (16 atoms, 100 k-points, 800-point k-mesh for the density of states): 75 s on 16 vCPUs (AMD EPYC)."]}}